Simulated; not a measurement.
{"formula": "TaMn4Ru", "space_group": "F-43m", "property": "plasma frequency and Fermi velocity", "method": {"name": "r²SCAN", "program": "The DFT code and BoltzTraP2 26.3.1", "known_error": "In our tests on 28 metals, its plasma frequencies missed the measured ones by 13% in the median and were mostly too high, most of all in the magnets Fe and FeSn, at 1.7 and 2.6 times the measured."}, "notes": ["BoltzTraP2 interpolated the bands from 428 irreducible k-points. The sums over the Fermi surface are at 300 K, without spin–orbit coupling, averaged over magnetic domains. The plasma frequency is Drude's, unscreened. All electrons are taken to have one mean free path λ, which isn't calculated. Correlations that make electrons heavier are left out.", "These are the figures of the magnetic order that is given, and can change much with that order.", "The remaining notes are on the crystal's structure and ground state.", "r²SCAN can give a metal moments that are too large, or that the real one lacks, and can choose the wrong order."], "caution": "The crystal's structure or ground state is in some doubt; see the notes after the results.", "structure": {"cell": {"a": 6.846}, "sites": [["Ta", "4a", 0, 0, 0], ["Mn", "16e", 0.6246, 0.6246, 0.6246], ["Ru", "4c", 0.25, 0.25, 0.25]], "relaxed_in": "r²SCAN", "starting_structure": "a calculated one from the Alexandria database"}, "values": {"plasma_frequency_eV": 1.99, "rms_fermi_velocity_1e5_m_per_s": 1.87, "resistivity_times_mean_free_path_1e-16_ohm_m2": 25.3, "spin_polarisation_of_current_percent": -5}, "ground_state": {"method": "r²SCAN", "program": "dft", "energy_above_hull_meV_per_atom": 160, "magnetic_order": "ferrimagnetic", "kind_of_order_is_decided_in_this_method": false}, "notes_on_the_results": {"notes": ["The mean plasma frequency is 1.37 eV for the majority spin and 1.45 eV for the minority spin, which add in squares. In these sums the two spins have 0.33 and 0.25 states per eV and atom, with root-mean-square velocities of 1.71 and 2.06 × 10⁵ m/s. With one relaxation time, the current's spin polarisation is 5%, in favour of the minority spin.", "The remaining notes are on the crystal's structure and ground state.", "The magnetic order is undecided, since the lowest states are too close to rank with confidence.", "In its magnetic order, a distortion strains the crystal by up to 2.7% and shifts atoms by up to 0.02 Å, which is averaged out in the structure that is given."]}, "run_times": {"this_property": ["r²SCAN single point with band energies, 3 runs (6 atoms, 10×10×10 k-mesh, spin-polarised): from 20 s (bands at 171 k-points) to 31 s (bands at 320 k-points) on 16 vCPUs (AMD EPYC), summing to 76 s.", "BoltzTraP2, band interpolation and Boltzmann transport, 2 runs (6 atoms): 6 s (9 bands, 171 irreducible k-points) and 7 s (10 bands, 428 irreducible k-points) on 4 vCPUs (AMD EPYC).", "Together these used 21 vCPU-minutes."]}}